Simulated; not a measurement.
{"formula": "C20H10F6", "space_group": "C2/c", "property": "effective masses", "method": {"name": "r²SCAN+rVV10 without spin–orbit coupling or phonons, as the bare bands' conductivity masses, averaged over each edge's carriers at 300 K", "program": "The DFT code and BoltzTraP2 26.3.1"}, "notes": ["A carrier's mass is the harmonic mean over directions.", "The distance to the next band is the least at one k-point, among the states within 0.1 eV of the edge.", "Values are capped at 50 mₑ. A heavier mass is only rough, and the interpolation's noise can make it far too light.", "Coordinates of k are in the reciprocal axes of the conventional cell.", "The remaining notes are on the crystal's structure and ground state.", "In a crystal of molecules, the gap in r²SCAN+rVV10 was typically 35 to 45% narrower than by G₀W₀ in our tests."], "caution": "Some of these results are doubtful; see the notes after them.", "values": {"electron_mass_mₑ": 5.1, "electron_masses_by_direction_mₑ": {"at 18° from a": 1.9, "at 18° from the normal to the ab plane": 21, "along b": "over 50"}, "electron_density_of_states_mass_mₑ": 9.4, "effective_density_of_conduction_states_at_300_K_per_cm3": 7.3e+20, "conduction_bottom_at": "zone-boundary point k = (0.5, 0.5, −0.5)", "distance_to_the_next_conduction_band_eV": 0.0, "hole_mass_mₑ": 6.5, "hole_masses_by_direction_mₑ": {"at 5° from c": 2.8, "at 5° from the normal to the bc plane": 15, "along b": 23}, "hole_density_of_states_mass_mₑ": 6.1, "effective_density_of_valence_states_at_300_K_per_cm3": 3.7e+20, "valence_top_at": "Γ", "distance_to_the_next_valence_band_eV": 0.0}, "structure": {"cell": {"a": 15.587, "b": 11.999, "c": 8.827, "beta": 118.56}, "sites": [["C", "4e", 0, 0.1027, 0.25], ["C", "4e", 0, 0.3332, 0.25], ["C", "8f", 0.039, 0.1603, 0.1612], ["C", "8f", 0.0388, 0.2758, 0.1605], ["C", "8f", 0.1373, 0.2278, 0.7865], ["C", "8f", 0.139, 0.3449, 0.7679], ["C", "8f", 0.1721, 0.1587, 0.705], ["C", "8f", 0.1756, 0.3907, 0.6686], ["C", "8f", 0.2118, 0.2026, 0.6022], ["C", "8f", 0.214, 0.3219, 0.584], ["C", "8f", 0.2477, 0.1341, 0.5174], ["H", "8f", 0.1076, 0.1933, 0.865], ["H", "8f", 0.1098, 0.3981, 0.8315], ["H", "8f", 0.1691, 0.069, 0.7163], ["H", "8f", 0.175, 0.4803, 0.6515], ["H", "8f", 0.2458, 0.0441, 0.531], ["F", "4e", 0, -0.0082, 0.25], ["F", "4e", 0, 0.4441, 0.25], ["F", "8f", 0.0772, 0.1045, 0.0773], ["F", "8f", 0.0759, 0.3312, 0.0746]], "relaxed_in": "r²SCAN+rVV10", "starting_structure": "a measured one from the Crystallography Open Database"}, "ground_state": {"method": "r²SCAN+rVV10", "program": "dft", "energy_above_hull_meV_per_atom": 294, "magnetic_order": "none"}, "notes_on_the_results": {"notes": ["Electrons, whose edge lies at the zone-boundary point k = (0.5, 0.5, −0.5): 1.87 mₑ at 18° from a, 21.4 at 18° from the normal to the ab plane and over 780 along b, with a harmonic mean of 5.14. Their density-of-states mass, with all bands and valleys, is 9.44 mₑ. At the edge's own wavevector, the next band lies 0.17 eV higher. Among the states within 0.1 eV of the edge, that vertical distance falls to zero.", "A check of the slopes at some points suggests that the interpolation makes the electrons about 10% too heavy.", "The remaining notes are on the crystal's structure and ground state.", "Its volume ends 6% smaller than in the measured structure from which it began. The calculation leaves out thermal and zero-point expansion."], "on_the_method": {"known_error": "We have no test on crystals of molecules or on bands as narrow as its electrons' and holes', whose masses depend strongly on the functional, and whose real carriers often hop as small polarons."}}, "run_times": {"this_property": ["r²SCAN+rVV10 single point with band energies, 6 runs (72 atoms, 18 k-points): from 16 s (bands at 1 k-point) to 3.1 min (bands at 320 k-points) on 16 vCPUs (Intel Xeon), summing to 9.9 min.", "BoltzTraP2, band interpolation and Boltzmann transport (72 atoms, 4 bands, 436 irreducible k-points): 3 s on 4 vCPUs (Intel Xeon).", "Together these used 2.7 vCPU-hours."]}}